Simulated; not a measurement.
{"formula": "Cs2HgNp3S8", "space_group": "R3m", "property": "magnetic ground state among collinear orders", "method": {"name": "r²SCAN+rVV10", "program": "dft", "known_error": "On compounds of Ce, Yb and the actinides in our tests, it told rightly whether a magnet has a net moment or is an antiferromagnet in 29 of 41, and gave moments to 30 of 43 that have no magnetic order."}, "notes": ["The moments are spins alone, and a site's is that within a sphere whose radius is about 0.4 of its atom's shortest bond.", "A label such as S1 counts that element's sites, in the structure's order.", "The values with spin–orbit coupling rest on a further run, with no atom moved and the spins started along c. All the others leave it out. A small change in an actinide's spin doesn't show that the coupling matters little.", "The polarisation is averaged over about 0.1 eV.", "A partly filled 5f shell has several states in r²SCAN, and a calculation can end in one that is up to 0.1 eV per atom above the lowest, with another gap and another ranking of the magnetic orders.", "The moments on neptunium are the spins alone, without the orbital moment, which opposes the spin and is usually as large or larger. The real moments on neptunium, and their order, may be quite different, or they may vanish.", "r²SCAN+rVV10 can give a metal moments that are too large, or that the real one lacks, and can choose the wrong order."], "caution": "Some of these results are doubtful; see the notes after them.", "structure": {"cell": {"a": 7.938, "c": 25.405}, "sites": [["Cs", "3a", 0, 0, 0], ["Cs", "3a", 0, 0, 0.3567], ["Hg", "3a", 0, 0, 0.6387], ["Np", "9b", 0.1658, 0.8342, 0.8341], ["S", "3a", 0, 0, 0.2231], ["S", "3a", 0, 0, 0.7782], ["S", "9b", 0.1528, 0.8472, 0.1129], ["S", "9b", 0.1786, 0.8214, 0.555]], "relaxed_in": "r²SCAN+rVV10", "starting_structure": "a calculated one from the Alexandria database"}, "values": {"magnetic_order": "ferromagnetic", "kind_of_order_is_decided_in_this_method": false, "net_moment_μB_per_formula_unit": 7.0, "magnetisation_T": 0.18, "site_moments_μB": {"Np": 2.56, "S1": -0.12, "S2": -0.13, "S3": -0.16, "S4": -0.17}, "spin_polarisation_at_fermi_level_percent": 100, "whole_band_gap_of_the_insulating_spin_eV": 1.87, "with_spin_orbit": {"sizes_of_spin_moments_μB": {"Np": 2.37, "S": 0.14}, "net_spin_moment_μB_per_formula_unit": 6.64}, "without_it_on_the_same_k_points": {"sizes_of_spin_moments_μB": {"Np": 2.56, "S": 0.16}, "net_spin_moment_μB_per_formula_unit": 7.0}, "list_of_orders": [{"order": "spins opposed in none of the Np–Np pairs at 3.95 Å, none at 3.99 Å and all at 8.77 Å", "energy_meV_per_magnetic_atom": -0.1}, {"order": "parallel spins", "energy_meV_per_magnetic_atom": 0}, {"order": "spins opposed in 2/3 of the Np–Np pairs at 3.95 Å, none at 3.99 Å and 1/3 at 8.77 Å", "energy_meV_per_magnetic_atom": 78}, {"order": "spins opposed in 2/3 of the Np–Np pairs at 3.95 Å, 2/3 at 3.99 Å and 1/3 at 8.77 Å", "energy_meV_per_magnetic_atom": 80}]}, "ground_state": {"method": "r²SCAN+rVV10", "program": "dft", "energy_above_hull_meV_per_atom": 186}, "notes_on_the_results": {"notes": ["By their coarse meshes of k-points, the list's energies can be several meV off.", "The magnetic order is undecided, since the lowest states are too close to rank with confidence. One of them has opposed spins and no net moment, and the values are for another.", "No state is clearly lower than this one, of those found from seven collinear starts. The list's distances and energies, per Np, are from rougher runs with fewer k-points, on the structure relaxed from parallel spins. With the two compared states relaxed and with the full k-points, the best other state lies 0.1 meV per Np lower. That is so slight that parallel spins are shown by convention. The list leaves out further states, from +80 up.", "It is a half-metal, with its gap in the minority spin. r²SCAN puts the filled 5f levels of neptunium too high and the empty ones too low, which can close a gap, and then makes its magnetic order and spin polarisation unreliable."]}}